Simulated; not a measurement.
{"title": "β-hydride elimination, on α-cristobalite SiO₂(101) with 4.9 single silanols per nm²: first Hf(OEt)₄ monomer binds at O–H and loses OEt as EtOH; and in this step the grafted group's OEt gives a hydrogen to the central atom and leaves", "sort": "β-hydride elimination", "process": "Steps of this sort occur in a precursor's thermal decomposition, as in chemical vapour deposition. These molecules and this surface are one of many combinations that were calculated for comparison, and need not be a working process.", "equation": "O–Hf(OEt)₃* → O–HfH(OEt)₂* + MeCH=O", "notation": "A star marks what is bound to the surface. The atoms before a grafted atom count the surface's hydrogens that its ligands have taken, and it may be bonded to more. OEt is ethoxo.", "surface": "α-cristobalite SiO₂(101) with 4.9 single silanols per nm², carrying the product of O–H* + Hf(OEt)₄ → O–Hf(OEt)₃* + EtOH. Its Hf atom is bonded to one O and one OH of the face's own", "molecules": ["Hf(OEt)₄, tetraethoxohafnium"], "series": [{"series": "on α-cristobalite SiO₂(101) with 4.9 single silanols per nm²: first M(OEt)₄ binds at O–H and loses OEt as EtOH; and in this step the grafted group's OEt gives a hydrogen to the central atom and leaves", "what_changes": "the central atom M", "here": "Hf"}, {"series": "on α-cristobalite SiO₂(101) with 4.9 single silanols per nm²: first HfL₄ binds at O–H and loses L as HL; and in this step the grafted group's L gives a hydrogen to the central atom and leaves", "what_changes": "the ligand L", "here": "OEt"}], "method": {"slab": "The slab was cut from the bulk crystal, with two sheets of tetrahedra. Its lowest layers are held at the bulk's places, and their cut bonds are capped with H. Its top was annealed with the learned potential PET-MAD-S 1.6, and r²SCAN+rVV10 then chose among several forms. The cell has r²SCAN+rVV10's own lattice constants. For this record DFT relaxed all but the 40 held atoms of the slab's 136 (HfSi₃₂C₆H₃₀O₆₇), in a periodic cell of 12.86 by 12.86 Å at 99° (1.63 nm²) that is 27.5 Å high.", "dft": "Plane-wave PAW DFT in our DFT code, with a cutoff of 540 eV (around which the plane waves fade out), the Γ point alone, Gaussian smearing of 0.01 eV and a dipole correction. Each gas is one molecule in a box, at the same cutoff. Structures were converged on r²SCAN+rVV10's own forces, to 0.03 eV/Å unless a doubt says otherwise, by our optimiser, in which a learned potential only chooses the next point. Each energy is then a single point with a search for lower electronic states, magnetic ones included. The values in HSE06-D3(BJ), rev-vdW-DF2, RPBE and ωB97M-V are such single points on r²SCAN+rVV10's structures, and not those methods' own minima or saddles. RPBE has no dispersion term, so can put a state that dispersion binds, as it does a large adsorbed molecule, far too high.", "search": "Paths were searched with the potential PET-MAD (PET-MAD-S 1.6, learned from r²SCAN without spin), with D3(BJ) added. From 3 choices of reacting atoms it relaxed 160 poses with the bonds half made, tried to climb from 32 of them to saddles, and drove the bonds from 20 other starts, and found 15 paths, repeats included. A second learned potential made 150 further searches for saddles. The path that is given began as the second potential's proposal. 2 of the lowest paths were then tried in DFT. The record gives one that runs downhill from the gas if there is one, and otherwise the lowest, preferring those without side reactions. Each saddle has a negative curvature in DFT, and was followed down on both sides. A lower path, or another reaction altogether, may exist.", "zero_point_terms": "They are harmonic, from the vibrations of 14 atoms at and around the reacting bonds, with all the others held. Each is for r²SCAN+rVV10's own states, and needn't suit a method whose value is between others.", "warnings": "The optimiser's points go through the program's interface for dynamics, which can warn of a trajectory's energy whenever the search jumps to an unrelated structure. A real change of electronic state at a given structure shows against its single point, and is then listed as a doubt."}, "known_errors": ["This sort of step hasn't been checked against measurements. Where 17 of our saddles' energies from the gas were set against experiments, mostly for small molecules on silicon and metals, r²SCAN+rVV10 was off by 0.38 eV on average (70% of their mean size), and too low in 16. On the same structures the error was 0.30 eV (55%) in rev-vdW-DF2, 0.28 eV (51%) in RPBE.", "In 97 random steps of this kind, searched with one potential, a second search with twice the tries found a path more than 0.1 eV lower, or one with no barrier, in 16, where barriers averaged 0.9 eV. Three slower ones hadn't ended, and neither search can find a mechanism that wasn't among its routes.", "On our structures, mostly of non-metals, VASP's single points repeated 133 of r²SCAN+rVV10's barriers to 0.008 eV on average (1% of their mean size), and 159 reaction energies to 0.012 eV (1%). A finer k-mesh moved such values by under 0.01 eV on average (under 1%), and by 0.17 eV at most.", "Energies are electronic ones, extrapolated to no smearing, with no zero-point, thermal or entropy terms and no spin–orbit coupling. They hold for this slab and coverage, and the slab's size wasn't varied for this case."], "doubts": ["Some of these results are doubtful; see the notes after them."], "reacting_bonds": {"site_and_mechanism": "from a CH₂ bonded to one C and one O", "bonds_to_form": ["Hf112–H128"], "bonds_to_break": ["C122–H128"], "bonds_free_to_break_or_stay": ["Hf112–O123"]}, "outcome": "One saddle was found on the path. The path's largest rise is from the surface before the step to the products apart.", "values": [{"quantity": "barrier", "definition": "The energy of the saddle less that of the surface before the step. The path itself starts 0.04 eV above the latter, and no barrier between those two was calculated.", "eV": {"r²SCAN+rVV10": 2.01, "HSE06-D3(BJ)": 2.11, "rev-vdW-DF2": 1.95, "RPBE": 1.87, "ωB97M-V": 2.01}, "agreement": "The slab's 4 methods with dispersion span 0.16 eV, or 8% of r²SCAN+rVV10's value.", "zero_point_term_to_add_eV": {"r²SCAN+rVV10": -0.16}}, {"quantity": "reverse barrier", "definition": "The energy of the saddle less that of the path's end.", "eV": {"r²SCAN+rVV10": 0.09, "HSE06-D3(BJ)": 0.1, "rev-vdW-DF2": 0.09, "RPBE": 0.19, "ωB97M-V": 0.12}, "agreement": "The slab's 4 methods with dispersion span 0.03 eV.", "zero_point_term_to_add_eV": {"r²SCAN+rVV10": -0.01}}, {"quantity": "largest rise", "definition": "Each method's own largest rise from one state to a later one, between the reactants and the products, among the states that it calculated. In r²SCAN+rVV10 it's from the surface before the step to the products apart.", "eV": {"r²SCAN+rVV10": 2.88, "HSE06-D3(BJ)": 2.83, "rev-vdW-DF2": 2.68, "RPBE": 2.0, "ωB97M-V": 2.78}, "agreement": "The slab's 4 methods with dispersion span 0.20 eV, or 7% of r²SCAN+rVV10's value.", "zero_point_term_to_add_eV": {"r²SCAN+rVV10": -0.22}}, {"quantity": "reaction energy", "definition": "The energy of the products apart less that of the surface before the step. It's negative where the step releases energy. The surface after was relaxed from this path's end, and may not be in its lowest form.", "eV": {"r²SCAN+rVV10": 2.88, "HSE06-D3(BJ)": 2.83, "rev-vdW-DF2": 2.68, "RPBE": 2.0, "ωB97M-V": 2.78}, "agreement": "The slab's 4 methods with dispersion agree on the sign, and span 0.20 eV, or 7% of r²SCAN+rVV10's value. RPBE, without dispersion, has the same sign as r²SCAN+rVV10.", "zero_point_term_to_add_eV": {"r²SCAN+rVV10": -0.22}}, {"quantity": "reaction energy before anything leaves", "definition": "The energy of the path's end less that of the surface before the step.", "eV": {"r²SCAN+rVV10": 1.93, "HSE06-D3(BJ)": 2.01, "rev-vdW-DF2": 1.86, "RPBE": 1.68, "ωB97M-V": 1.89}, "agreement": "The slab's 4 methods with dispersion agree on the sign, and span 0.15 eV, or 8% of r²SCAN+rVV10's value. RPBE, without dispersion, has the same sign as r²SCAN+rVV10.", "zero_point_term_to_add_eV": {"r²SCAN+rVV10": -0.14}}, {"quantity": "desorption energy of what leaves", "definition": "The energy of the products apart less that of the path's end. It includes the surface's relaxation afterwards, and no barrier to it was searched for.", "eV": {"r²SCAN+rVV10": 0.95, "HSE06-D3(BJ)": 0.83, "rev-vdW-DF2": 0.82, "RPBE": 0.33, "ωB97M-V": 0.9}, "agreement": "The slab's 4 methods with dispersion agree on the sign, and span 0.13 eV, or 14% of r²SCAN+rVV10's value. RPBE, without dispersion, has the same sign as r²SCAN+rVV10.", "zero_point_term_to_add_eV": {"r²SCAN+rVV10": -0.08}}], "rate_constants": {"about": "log₁₀ of rates in s⁻¹ over one saddle at one site, by harmonic transition-state theory. Each takes its method's energies, and r²SCAN+rVV10's quantum vibrations of the atoms that the zero-point terms cover, with those under 50 cm⁻¹ raised to that. The spread is that of the methods with dispersion. It isn't the whole error, since tunnelling, other paths, anharmonic motion and the other atoms' entropy are left out. None is given where a barrier is too low for the theory, or from a molecule that the method binds by under 3kT. They haven't been checked against measurements, and aren't rates of growth or etching.", "tables": [{"of": "From the surface before the step over the saddle. The products lie above this saddle, so the whole step can be far slower.", "rates": [{"celsius": 100, "log10_per_second": {"r²SCAN+rVV10": -12.6, "HSE06-D3(BJ)": -13.9, "rev-vdW-DF2": -11.7, "RPBE": -10.6, "ωB97M-V": -12.5}, "spread_in_decades": 2.2}, {"celsius": 200, "log10_per_second": {"r²SCAN+rVV10": -7.3, "HSE06-D3(BJ)": -8.3, "rev-vdW-DF2": -6.6, "RPBE": -5.7, "ωB97M-V": -7.2}, "spread_in_decades": 1.7}, {"celsius": 300, "log10_per_second": {"r²SCAN+rVV10": -3.8, "HSE06-D3(BJ)": -4.6, "rev-vdW-DF2": -3.2, "RPBE": -2.5, "ωB97M-V": -3.7}, "spread_in_decades": 1.4}, {"celsius": 400, "log10_per_second": {"r²SCAN+rVV10": -1.3, "HSE06-D3(BJ)": -2.0, "rev-vdW-DF2": -0.8, "RPBE": -0.2, "ωB97M-V": -1.3}, "spread_in_decades": 1.2}]}, {"of": "Backwards from the path's end over the saddle. The molecule can desorb instead, so this doesn't rank gases by how readily they react.", "rates": [{"celsius": 100, "log10_per_second": {"r²SCAN+rVV10": 11.2, "HSE06-D3(BJ)": 11.0, "rev-vdW-DF2": 11.1, "RPBE": 9.8, "ωB97M-V": 10.8}, "spread_in_decades": 0.4}, {"celsius": 200, "log10_per_second": {"r²SCAN+rVV10": 11.4, "HSE06-D3(BJ)": 11.2, "rev-vdW-DF2": 11.4, "RPBE": 10.3, "ωB97M-V": 11.1}, "spread_in_decades": 0.3}, {"celsius": 300, "log10_per_second": {"r²SCAN+rVV10": 11.5, "HSE06-D3(BJ)": 11.4, "rev-vdW-DF2": 11.5, "RPBE": 10.6, "ωB97M-V": 11.3}, "spread_in_decades": 0.2}, {"celsius": 400, "log10_per_second": {"r²SCAN+rVV10": 11.7, "HSE06-D3(BJ)": 11.5, "rev-vdW-DF2": 11.6, "RPBE": 10.9, "ωB97M-V": 11.4}, "spread_in_decades": 0.3}]}]}, "notes": ["Where two minima follow each other on the path, the saddle between them wasn't located. They can differ in conformation or in bonding.", "A separate search over sites and conformers found no product of this equation alone that lies more than 0.05 eV below this path's."], "states": {"about": "All of these are r²SCAN+rVV10's, unless a key names another method. An atom's number is its place in the cell, and a bonded neighbour is any atom within about 1.3 times the sum of the covalent radii, which at a saddle can be a mere contact. Energies count from the surface before the step, with any arriving gas far away. An imaginary wavenumber is from DFT's curvature along a direction that the optimiser's model gave, so its size is a lower limit. Stiff vibrations are the harmonic ones above 1300 cm⁻¹, of the atoms around the reacting bonds alone. A slab's gap and edges are those of the whole thin slab at its k-points, surface states and underside included, so they aren't the material's own. Where a molecule has no bound empty level, its LUMO is a state of its box. The dipole is the whole cell's, and is positive where its positive end is on top.", "in_order": [{"state": "the surface before the step", "is": "a minimum", "energy_eV": 0.0, "lengths_Å": {"Hf112–H128": 3.46, "C122–H128": 1.1, "Hf112–O123": 1.96}, "bonded_neighbours_Å": {"Hf112": "O131 1.90, O123 1.96, O98 1.97, O115 1.99, O104 2.44", "C122": "H127 1.10, H128 1.10, O123 1.42, C121 1.52", "O123": "C122 1.42, Hf112 1.96", "H128": "C122 1.10"}, "bader_charges_e": {"Hf112": 2.67, "C122": 0.59, "O123": -1.24, "H128": -0.01}, "gap_eV": {"r²SCAN+rVV10": 5.23, "HSE06-D3(BJ)": 6.2}, "band_edges_from_the_vacuum_eV": {"r²SCAN+rVV10": {"highest_filled": -6.56, "lowest_empty": -1.33}, "HSE06-D3(BJ)": {"highest_filled": -7.35, "lowest_empty": -1.15}}, "dipole_e_Å": 0.16}, {"state": "the path's start", "is": "a minimum", "energy_eV": 0.04, "lengths_Å": {"Hf112–H128": 3.78, "C122–H128": 1.1, "Hf112–O123": 2.02}}, {"state": "the saddle", "is": "a saddle", "energy_eV": 2.01, "lengths_Å": {"Hf112–H128": 1.96, "C122–H128": 2.5, "Hf112–O123": 2.29}, "angles_deg": {"C122–H128–Hf112": 85, "O123–Hf112–H128": 76}, "imaginary_wavenumber_per_cm": 50, "bonded_neighbours_Å": {"Hf112": "O131 1.90, O98 1.97, O115 1.98, O123 2.29, O104 2.42, H128 1.96", "C122": "H127 1.10, O123 1.23, C121 1.47", "O123": "C122 1.23, Hf112 2.29", "H128": "Hf112 1.96"}, "bader_charges_e": {"Hf112": 2.63, "C122": 1.0, "O123": -1.24, "H128": -0.59}, "gap_eV": {"r²SCAN+rVV10": 3.56, "HSE06-D3(BJ)": 4.72}, "dipole_e_Å": 0.56}, {"state": "intermediate 1", "is": "a minimum", "energy_eV": 1.89, "lengths_Å": {"Hf112–H128": 1.94, "C122–H128": 2.84, "Hf112–O123": 2.3}}, {"state": "the path's end", "is": "a minimum", "energy_eV": 1.93, "lengths_Å": {"Hf112–H128": 1.94, "C122–H128": 2.85, "Hf112–O123": 2.31}, "bonded_neighbours_Å": {"Hf112": "O131 1.90, O98 1.97, O115 1.99, O123 2.31, O104 2.42, H128 1.94", "C122": "H127 1.10, O123 1.22, C121 1.48", "O123": "C122 1.22, Hf112 2.31", "H128": "Hf112 1.94"}, "bader_charges_e": {"Hf112": 2.63, "C122": 1.01, "O123": -1.22, "H128": -0.61}, "gap_eV": {"r²SCAN+rVV10": 3.41, "HSE06-D3(BJ)": 4.57}, "dipole_e_Å": 0.71}, {"state": "the surface after the step", "is": "a minimum", "lengths_Å": {"Hf112–H128": 1.87}, "stiff_vibrations_per_cm": [1609, 3724], "bonded_neighbours_Å": {"Hf112": "H128 1.87, O131 1.89, O98 1.96, O115 1.97, O104 2.39", "H128": "Hf112 1.87"}, "bader_charges_e": {"Hf112": 2.57, "H128": -0.59}, "gap_eV": {"r²SCAN+rVV10": 5.42, "HSE06-D3(BJ)": 6.23}, "band_edges_from_the_vacuum_eV": {"r²SCAN+rVV10": {"highest_filled": -6.76, "lowest_empty": -1.34}, "HSE06-D3(BJ)": {"highest_filled": -7.4, "lowest_empty": -1.16}}, "dipole_e_Å": 0.11}, {"state": "the leaving gas", "is": "a molecule of C₂H₄O", "bonded_neighbours_Å": {"C122": "H127 1.11, O123 1.20, C121 1.50", "O123": "C122 1.20"}, "bader_charges_e": {"C122": 1.09, "O123": -1.17}, "homo_lumo_gap_eV": {"r²SCAN+rVV10": 4.53, "HSE06-D3(BJ)": 5.96}}]}, "structures": {"about": "Positions in Å of the reacting groups and the atoms that hold them, with the vacuum along +z. The slab is periodic in its plane, so two bonded atoms may be printed a cell apart. The minima and saddles are r²SCAN+rVV10's.", "the path's start": "O98 1.50 11.21 13.80; O104 4.76 11.62 14.18; Hf112 2.69 11.44 15.33; O115 3.02 13.39 15.42; C121 4.89 8.58 17.39; C122 3.61 8.74 16.61; O123 3.76 9.75 15.60; H124 5.72 8.32 16.72; H125 5.15 9.51 17.91; H126 4.79 7.79 18.14; H127 2.78 9.01 17.27; H128 3.35 7.80 16.12; O131 1.54 11.24 16.83", "the saddle": "O98 1.54 11.19 13.85; O104 4.72 11.44 14.08; Hf112 2.70 11.39 15.42; O115 2.99 13.35 15.37; C121 6.50 10.11 16.61; C122 5.08 10.28 16.96; O123 4.49 11.36 16.86; H124 6.96 11.04 16.30; H125 7.04 9.66 17.46; H126 6.57 9.36 15.81; H127 4.54 9.40 17.34; H128 3.39 9.56 15.27; O131 1.44 11.14 16.82", "the path's end": "O98 1.53 11.18 13.85; O104 4.73 11.43 14.09; Hf112 2.70 11.39 15.42; O115 3.02 13.35 15.34; C121 6.62 10.97 17.82; C122 5.45 10.69 16.97; O123 4.47 11.43 16.91; H124 6.50 11.88 18.40; H125 6.80 10.11 18.47; H126 7.50 11.03 17.17; H127 5.47 9.78 16.35; H128 3.41 9.58 15.31; O131 1.48 11.19 16.85"}, "notes_on_the_results": {"doubts": ["At the saddle none of the step's own bonds is clearly forming or breaking: each is either well beyond a bond's length or little changed by the unstable mode, in which H124 moves most. So it's either a very loose saddle or that of another motion on the way, such as a group's turning. Values that rest on it are this path's, and a better path may lie lower."]}, "run_times": ["search for the lowest product with the learned potential PET-MAD and D3(BJ), 2 runs (136 to 145 atoms): 455 to 1,020 s each on 16 vCPUs (AMD EPYC, Intel Xeon).", "first guesses at the step's saddles with the learned potential PET-MAD and D3(BJ), 2 runs (136 to 145 atoms): 456 to 540 s each on 16 vCPUs (AMD EPYC).", "relaxations with a learned potential, and not DFT, 2 runs (129 to 136 atoms): 14 to 56 s each on one shared H100.", "checks of the proposed structures with the learned potential PET-MAD and D3(BJ), 3 runs (136 to 145 atoms): 68 to 232 s each on 8 vCPUs (AMD EPYC, Intel Xeon).", "r²SCAN+rVV10 relaxation in our DFT code, with the learned potential PET-MAD choosing the steps, 12 runs (112 to 136 atoms): 32 to 467 s each on 16 vCPUs (AMD EPYC, AMD EPYC 9755, Intel Xeon).", "r²SCAN+rVV10 single point in our DFT code, with a search for lower electronic states, 16 runs (112 to 136 atoms): 43 to 588 s each on 16 vCPUs (AMD EPYC, Intel Xeon).", "r²SCAN+rVV10 relaxation of a molecule in our DFT code, with the learned potential PET-MAD choosing the steps (33 atoms): 123 s on 16 vCPUs (AMD EPYC).", "r²SCAN+rVV10 single point of a molecule in our DFT code, with a search for lower electronic states (33 atoms): 45 s on 16 vCPUs (AMD EPYC).", "search for the step's paths with the learned potential PET-MAD and D3(BJ) (136 atoms): 5,009 s on 16 vCPUs (AMD EPYC).", "searches for saddles and their ends with a learned potential, and not DFT, 3 runs (136 atoms): 23 to 92 s each on one shared H100.", "turning groups about their bonds, with no energies: 3 s on 4 vCPUs (AMD EPYC).", "r²SCAN+rVV10 search for saddles and their ends in our DFT code, with the learned potential PET-MAD choosing the steps (136 atoms): 2,753 s on 16 vCPUs (Intel Xeon).", "r²SCAN+rVV10 relaxation of a molecule in our DFT code, with the learned potential PET-MAD choosing the steps (7 atoms): 42 s on 8 vCPUs (Intel Xeon).", "r²SCAN+rVV10 single point of a molecule in our DFT code, with a search for lower electronic states (7 atoms): 80 s on 8 vCPUs (Intel Xeon).", "rev-vdW-DF2 single point of a molecule in our DFT code, with a search for lower electronic states (7 atoms): 49 s on 8 vCPUs (Intel Xeon).", "RPBE single point of a molecule in our DFT code, with a search for lower electronic states (7 atoms): 29 s on 8 vCPUs (Intel Xeon).", "HSE06-D3(BJ) single point of a molecule in our DFT code, with a search for lower electronic states (7 atoms): 43 s on 8 vCPUs (Intel Xeon).", "ωB97M-V single point of a molecule in our DFT code, with a search for lower electronic states (7 atoms): 125 s on 8 vCPUs (Intel Xeon).", "rev-vdW-DF2 single point in our DFT code, with a search for lower electronic states (136 atoms): 107 s on 16 vCPUs (AMD EPYC).", "RPBE single point in our DFT code, with a search for lower electronic states (136 atoms): 114 s on 16 vCPUs (Intel Xeon).", "HSE06-D3(BJ) single point in our DFT code, with a search for lower electronic states (136 atoms): 414 s on 16 vCPUs (Intel Xeon).", "ωB97M-V single point in our DFT code, with a search for lower electronic states (136 atoms): 3,021 s on 16 vCPUs (Intel Xeon).", "rev-vdW-DF2 single points on 3 structures in our DFT code, with a search for lower electronic states (136 atoms): 209 s on 16 vCPUs (AMD EPYC).", "RPBE single points on 3 structures in our DFT code, with a search for lower electronic states (136 atoms): 505 s on 16 vCPUs (Intel Xeon).", "HSE06-D3(BJ) single points on 3 structures in our DFT code, with a search for lower electronic states (136 atoms): 603 s on 16 vCPUs (AMD EPYC).", "ωB97M-V single points on 3 structures in our DFT code, with a search for lower electronic states (136 atoms): 3,292 s on 16 vCPUs (AMD EPYC).", "r²SCAN+rVV10 force constants by finite differences in our DFT code, 4 runs (129 to 136 atoms): 660 to 1,944 s each on 16 vCPUs (Intel Xeon, Intel Xeon 6975P-C).", "r²SCAN+rVV10 force constants by finite differences in our DFT code (7 atoms): 262 s on 8 vCPUs (Intel Xeon)."]}